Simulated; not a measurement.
{"formula": "In2GeS", "space_group": "I-42d", "property": "dielectric response", "method": {"name": "r²SCAN perturbation theory for the field, and r²SCAN+rVV10 finite displacements for the vibrations, at 0 K", "program": "our DFT code", "known_error": "In our tests against measurements, in r²SCAN, electronic permittivities of main-group and closed-shell compounds were typically 4% too high (65 crystals), and static ones under 20 were 4% off (85, mostly measured at room temperature)."}, "notes": ["In our tests on crystals that have gaps under 1.5 eV and no Pb or Bi, the electronic permittivity was up to 40% off.", "The indices and the reflectance, at normal incidence, hold well below the gap and above the vibrations, and the polarisability is by Clausius and Mossotti's relation. A single permittivity is a mean over directions, and the single index and the reflectance follow from the mean electronic permittivity. The principal indices are listed lowest first, and the birefringence is their spread.", "Tensors have x along a and y in the plane of a and b, and a Born tensor is that of the atom at its site's listed position, with a row for each direction of the field.", "The listed frequencies are harmonic, at Γ and transverse, with each degenerate set given once. Stability away from Γ wasn't calculated.", "The static permittivity is for a cell that keeps its shape, so it leaves out any part from a piezoelectric strain."], "caution": "Some of these results are doubtful; see the notes after them.", "values": {"static_permittivity": 16.8, "electronic_permittivity": 11.9, "ionic_permittivity": 4.87, "refractive_index": 3.45, "principal_refractive_indices": [3.372, 3.372, 3.613], "birefringence": 0.241, "reflectance_below_the_gap": 0.304, "electronic_polarisability_Å3_per_formula_unit": 20.5, "static_permittivity_tensor": [[15.9, 0, 0], [0, 15.9, 0], [0, 0, 18.6]], "electronic_permittivity_tensor": [[11.4, 0, 0], [0, 11.4, 0], [0, 0, 13.1]], "born_charges_e": [{"site": "In", "mean": 2.4, "tensor": [[2.41, 0, 0], [0, 2.43, -0.05], [0, 0.2, 2.37]]}, {"site": "Ge", "mean": -1.17, "tensor": [[-1.23, -0.15, 0], [0.15, -1.23, 0], [0, 0, -1.05]]}, {"site": "S", "mean": -3.63, "tensor": [[-3.6, -0.18, 0], [0.18, -3.6, 0], [0, 0, -3.69]]}], "infrared_active_frequencies_cm-1": [50, 61, 76, 205, 212, 229, 234, 248, 251], "permittivity_that_each_adds": [0.02, 0.0, 0.11, 0.03, 1.65, 2.59, 0.27, 0.09, 0.09], "other_optical_frequencies_cm-1": [79, 137, 141, 173, 220, 230], "highest_polar_longitudinal_frequency_cm-1": 273}, "structure": {"cell": {"a": 5.979, "c": 12.264}, "sites": [["In", "8d", 0.2425, 0.25, 0.125], ["Ge", "4a", 0, 0, 0], ["S", "4b", 0, 0, 0.5]], "relaxed_in": "r²SCAN+rVV10", "starting_structure": "a calculated one from the Alexandria database"}, "ground_state": {"method": "r²SCAN+rVV10", "program": "our DFT code", "energy_above_hull_meV_per_atom": 33, "magnetic_order": "none"}, "repeats": [{"of": "the dielectric response", "report": ["The electronic permittivity wasn't repeated. In r²SCAN+rVV10 the least direct gap is only 0.40 eV, and under 1 eV VASP's response needs more k-points than we give it time for. The repeat of the ions' part gave nothing.", "The Born charges weren't repeated either, so only the lowest and highest transverse frequencies count as repeated.", "VASP calculated the vibrations at Γ from displacements in r²SCAN+rVV10, for the crystal as our DFT code relaxed it.", "Optical vibrations at Γ in cm⁻¹, each with the element that has the largest share of its kinetic energy: 49 (×2, 75% In), 61 (×2, 83% In), 75 (80% In), 79 (79% In), 137 (100% In), 143 (100% In), 173 (100% In), 204 (×2, 70% Ge), 213 (86% S), 220 (50% Ge), 229 (×2, 56% S), 230 (53% S), 233 (×2, 68% S), 248 (63% Ge), 250 (×2, 41% Ge). In a polar crystal these are the transverse frequencies."], "run_times": {"this_calculation": ["Our DFT code, r²SCAN+rVV10 finite-difference Γ-point phonons with their ground state (8 atoms, 800 k-points): 3.2 min on 16 vCPUs (AMD EPYC)."]}}], "notes_on_the_results": {"notes": ["The least direct gap is only 0.40 eV in r²SCAN, whose gaps are usually too narrow, so the electronic permittivity and the figures that follow from it may be too large. In our tests r²SCAN's ε∞ was 7% above measurement in GaAs, but 29% in Cu₂O, whose band edge has d states.", "Of the 4.87 that the ions add to the mean permittivity, 2.59 comes from the vibration at 229 cm⁻¹ (kinetic energy 56% S, 27% In and 17% Ge) and 1.65 from that at 212 cm⁻¹ (86% S and 14% In). The lowest vibration that adds 0.1 or more is at 76 cm⁻¹ (80% In and 15% Ge), and adds 0.11. The polar vibrations' mean frequency, weighted by what each adds and taken over inverse squares, is 206 cm⁻¹. That leaves out those under 76 cm⁻¹, which together add only 0.03.", "The lowest optical vibration's kinetic energy is 76% In and 20% Ge, and the highest one's 40% Ge, 39% S and 20% In.", "The remaining notes are on the crystal's structure and ground state.", "In r²SCAN+rVV10, a gap as narrow as this crystal's is often half the real one, or less."]}, "run_times": {"this_property": ["Our DFT code, r²SCAN+rVV10 finite-difference Γ-point phonons with their ground state (8 atoms, 200 k-points): 54 s on 16 vCPUs (AMD EPYC).", "Our DFT code, r²SCAN DFPT permittivity and Born charges with their ground state (8 atoms, 200 k-points, further k-points of its own for the field's response): 33 s on 16 vCPUs (AMD EPYC).", "Together these used 23 vCPU-minutes."]}}